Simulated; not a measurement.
{"formula": "Tl6UO6", "space_group": "R-3", "property": "relaxed structure and formation energy", "method": {"name": "r²SCAN", "program": "dft", "known_error": "On compounds of Pa to Cm in our tests, with or without rVV10, it missed over 50 measured formation enthalpies by 0.07 to 0.08 eV per atom and 147 volumes by 2.2% on average. Its competing phases and elements may have used any of our builds. Put on one zero, their energies agreed within 0.13 meV per atom in nine of ten, but about one magnetic run in fifty ended in another state."}, "notes": ["A learned potential took the relaxation's first steps, and DFT finished it. No distortion of lower symmetry was looked for, except any that an order of spins or orbitals brings, so the crystal may be unstable against one.", "The values with spin–orbit coupling rest on a further run, with no atom moved. All the others leave it out. With Pa to Cm we haven't tested the coupling's effect on the formation energy against measurement, and it can differ much between functionals and between programs.", "The hull is built from a list of measured and predicted phases of these elements, in the same method. Most of those were relaxed by a learned potential and then loosely by DFT, which in a few left the potential's cell as it was.", "In our tests the cohesive energies of Th to Cm missed by up to 1 eV per atom.", "Without spin–orbit coupling, which lowers free atoms of Tl, Pb, Bi and Po, the cohesive energy is too high.", "The formation energy is relative to hcp Tl, α-U and O₂ molecules.", "Our list of phases has no other structure of this formula, so none was compared.", "Uranium has no stable isotope, so this crystal is radioactive.", "Where empty 5f levels set the gap, that in r²SCAN can be far narrower than a hybrid functional's, and we haven't tested it against measurement.", "With spin–orbit coupling a gap in r²SCAN is usually too narrow, so it needn't be nearer the real one than the gap without."], "values": {"formation_energy_eV_per_atom": -1.559, "energy_above_hull_meV_per_atom": 0, "cohesive_energy_eV_per_atom": 4.25, "band_gap_eV": 2.04, "gap_is_direct": true, "least_direct_gap_eV": 2.04, "density_g_per_cm3": 9.64, "volume_Å3_per_atom": 20.68, "magnetic_order": "none", "formation_energy_with_spin_orbit_eV_per_atom": -1.512, "band_gap_with_spin_orbit_eV": 1.85, "least_direct_gap_with_spin_orbit_eV": 1.87, "dimensions_of_bonding": 3, "is_polar": false, "nearest_neighbours_Å": {"U–O": 2.1, "Tl–O": 2.49}, "neighbours": {"Tl": "3 O (1 at 2.49, 1 at 2.56 and 1 at 2.83 Å) [TlO₃, with angles of 67, 85 and 102°; 1 more O at 3.02 Å]", "U": "6 O at 2.10 Å [UO₆ octahedron]", "O": "1 U at 2.10 Å and 3 Tl (1 at 2.49, 1 at 2.56 and 1 at 2.83 Å)"}, "shortest_distances_of_other_pairs_Å": {"Tl–Tl": 3.68, "Tl–U": 3.7}, "lowest_mixture_of_other_formulas": [{"formula": "Tl4UO5", "space_group": "I4/m", "share_of_atoms": 0.769, "formation_energy_eV_per_atom": -1.818, "structure_is_by_analogy": true}, {"formula": "Tl2O", "space_group": "R-3m", "share_of_atoms": 0.231, "formation_energy_eV_per_atom": -0.664, "structure_is_from": "the Materials Project"}], "energy_above_that_mixture_meV_per_atom": -8}, "structure": {"cell": {"a": 9.838, "c": 9.623}, "sites": [["Tl", "18f", 0.0578, 0.2387, 0.6699], ["U", "3a", 0, 0, 0], ["O", "18f", 0.0066, 0.1788, 0.1235]], "relaxed_in": "r²SCAN", "before_relaxation": {"source": "a guess, made by putting other elements into another crystal's structure, and relaxing or resizing it with learned potentials", "space_group": "R-3", "cell": {"a": 9.854, "c": 9.578}, "sites": [["Tl", "18f", 0.0588, 0.2398, 0.6673], ["U", "3a", 0, 0, 0], ["O", "18f", 0.0059, 0.1781, 0.1243]]}}, "notes_on_the_results": {"notes": ["Through its 3 O, Tl shares edges with 1 Tl and 1 U, and corners with 4 Tl (Tl–O–Tl 88 to 152°) and 1 U. Through its 6 O, U shares edges with 6 Tl, and corners with 6 Tl.", "The relaxed crystal is itself among the listed phases, one built by analogy with a form of Li₆UO₆.", "No moments survive from a start with parallel spins.", "The band gap is direct, at the zone-boundary point k = (0.5, 0, 0.5). Here k is in the reciprocal axes of the conventional cell."]}, "run_times": {"relaxation_and_ground_state": ["The learned potential PET-OMat, first guess at the structure, which DFT may not use (13 atoms): 9 s on 4 vCPUs (AMD EPYC).", "r²SCAN single point, 3 runs (13 atoms): from 12 s (3×3×3 k-mesh) to 24 s (160 k-points) on 4 vCPUs (Intel Xeon), summing to 56 s.", "r²SCAN relaxation (13 atoms, 54 k-points, 7 steps): 30 s on 16 vCPUs (Intel Xeon).", "r²SCAN single point with band energies (13 atoms, 54 k-points, bands at 62 k-points): 14 s on 16 vCPUs (Intel Xeon).", "r²SCAN single point with band energies (13 atoms, 54 k-points, bands at 38 k-points): 20 s on 4 vCPUs (Intel Xeon).", "r²SCAN+SOC single point with band energies, 2 runs (13 atoms, 3×3×3 k-mesh): 6 s (with a search for the band edges over many further k-points) and 11 s (bands at 8 k-points) on 16 vCPUs (Intel Xeon).", "Together these used 22 vCPU-minutes."]}}